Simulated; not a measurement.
{"formula": "Pd5AlSb", "space_group": "P4/mmm", "property": "Mössbauer parameters", "of": {"nucleus": "121Sb"}, "method": {"name": "r²SCAN", "program": "dft", "known_error": "In our tests its isomer shifts missed 16 measured ones by 0.5 mm/s on average, and its quadrupole couplings missed 83 measured ones of various elements, three of them Sb's, by 10% in the median."}, "notes": ["The parameters are for atoms at rest. Velocities are for the γ ray of 37.13 keV. The coupling is eQVzz, for the ground level's tabulated quadrupole moment Q of −543 mb (Stone, IAEA, INDC(NDS)-0833, 2021).", "The isomer shift is against InSb, from the density at the nucleus by a straight line that is fitted to the measured shifts of 16 sites. In our tests that line put InSb itself at +0.47 mm/s, and not at zero. How well it ranks similar crystals hasn't been tested.", "Spin–orbit coupling is left out, which can move the gradients at and beside Sb. In our tests it moved some heavy elements' by next to nothing, and Bi's in Bi₂Se₃ by over half."], "structure": {"cell": {"a": 3.985, "c": 7.242}, "sites": [["Pd", "1a", 0, 0, 0], ["Pd", "4i", 0, 0.5, 0.2557], ["Al", "1c", 0.5, 0.5, 0], ["Sb", "1b", 0, 0, 0.5]], "relaxed_in": "r²SCAN", "starting_structure": "a calculated one, made by putting other elements into a structure from the Materials Project or the Crystallography Open Database and relaxing it with the learned potential PET-OMat"}, "values": {"sites": {"Sb": {"isomer_shift_mm_per_s": 1.84, "quadrupole_coupling_mm_per_s": 3.15, "Vzz_1e21_V_per_m2": -7.18, "asymmetry": 0, "Vzz_axis": "along c"}}}, "ground_state": {"method": "r²SCAN", "program": "dft", "energy_above_hull_meV_per_atom": 19, "magnetic_order": "none"}, "notes_on_the_results": {"notes": ["By Löwdin's projections, Sb's valence shell holds 1.53 s and 3.37 p electrons, of which the p orbital along the axis of Vzz holds 1.17 electrons, and the two across it 1.10 each on average. These counts move charge from anions to cations, so they compare only between sites with like neighbours, and to about 0.03 electron. In our tests an imbalance of under 0.2 electron followed the gradient poorly. In a few test crystals an s electron was worth about −19 mm/s of shift, and a p electron +1."]}, "run_times": {"this_property": ["r²SCAN single point with electric field gradients (7 atoms, 3,388 k-points): 13 s on 16 vCPUs (AMD EPYC).", "r²SCAN single point with electric field gradients (7 atoms, 1,536 k-points): 17 s on 4 vCPUs (AMD EPYC).", "r²SCAN single point (7 atoms, 810 k-points): 15 s on 4 vCPUs (AMD EPYC).", "Together these used 5.6 vCPU-minutes."]}}